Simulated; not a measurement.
{"formula": "YbGa5", "space_group": "I4/mmm", "property": "Seebeck coefficient against doping and temperature", "of": {"carriers": "holes"}, "method": {"name": "Boltzmann equation at a constant relaxation time, on r²SCAN's bands with spin–orbit coupling", "program": "The DFT code and BoltzTraP2 26.3.1", "known_error": "In our tests on six undoped semimetals at 300 K, it had the wrong sign in four, and missed the measured coefficients by 9 to 177 μV/K. In later tests with the DFT code on ScAs and WSi₂, whose bands overlap by over 1 eV, it had the right signs, and missed their small coefficients by up to 7 μV/K. Our only test on a doped crystal whose bands overlap by over 0.1 eV in r²SCAN was Cu₃SbSe₄, which is really a semiconductor, and there it missed measured coefficients by up to 340 μV/K. Our checks add no k-points between the lines that a note describes, so a value can occasionally be off by several times what they show, above all where many bands cross near an edge, as in a supercell."}, "notes": ["Each mass is that of one parabolic band with as many holes and the same conductivity or Seebeck coefficient. Those are of the holes alone, and count the undoped crystal's own among them. The Seebeck mass is null where no such band was found.", "The values without an axis are for grains of all orientations side by side.", "While one sign of carrier conducts, the coefficient depends on how the relaxation time changes with energy, and not on its length. The second set of values has scattering in proportion to the density of states, which in doped crystals missed measurements by more, nearly always falling short, and sometimes had the wrong sign. Among undoped semimetals it had the measured sign in CoSi, NbP, NbAs, TaAs and ScAs, but on r²SCAN's bands not in Fe₂VAl.", "Doping only moves the Fermi level in the static crystal's bands, which is crude at 10²¹ per cm³. Phonon drag and polarons are left out, and whether the crystal can be so doped or so heated isn't calculated.", "The remaining notes are on the crystal's structure and ground state.", "r²SCAN binds trivalent Yb too weakly, by about 0.6 eV for each Yb atom beyond its usual error, and divalent YbCl₂ by 0.4, in our tests against measurement. It also puts Yb's filled 4f levels too high, which narrows the gap of a compound of divalent Yb or closes it."], "caution": "Some of these results are doubtful; see the notes after them.", "structure": {"cell": {"a": 4.238, "c": 25.854}, "sites": [["Yb", "4e", 0, 0, 0.1472], ["Ga", "4d", 0, 0.5, 0.25], ["Ga", "4e", 0, 0, 0.3059], ["Ga", "4e", 0, 0, 0.3991], ["Ga", "8g", 0, 0.5, 0.0474]], "relaxed_in": "r²SCAN", "starting_structure": "a calculated one from the Materials Project"}, "values": {"net_doping_per_cm3": [1e+18, 1e+19, 1e+20, 1e+21], "seebeck_coefficient_microvolt_per_K": {"300 K": [-26, -26, -28, -37], "600 K": [-33, -33, -34, -44], "900 K": [-32, -32, -33, -39]}, "seebeck_coefficient_with_scattering_by_density_of_states_microvolt_per_K": {"300 K": [-31, -31, -32, -43], "600 K": [-46, -46, -47, -59], "900 K": [-49, -50, -50, -57]}, "seebeck_coefficient_by_axis_microvolt_per_K": {"a": {"300 K": [-27, -27, -28, -38], "600 K": [-33, -33, -34, -44], "900 K": [-31, -31, -32, -38]}, "c": {"300 K": [-21, -22, -23, -35], "600 K": [-34, -34, -36, -46], "900 K": [-37, -37, -38, -45]}}, "conductivity_over_relaxation_time_1e18_per_ohm_m_s": {"300 K": [310, 310, 310, 250], "600 K": [310, 310, 310, 280], "900 K": [320, 320, 310, 300]}, "conductivity_over_relaxation_time_by_axis_1e18_per_ohm_m_s": {"a": {"300 K": [420, 420, 410, 330], "600 K": [420, 410, 410, 380], "900 K": [420, 420, 420, 400]}, "c": {"300 K": [100, 100, 100, 86], "600 K": [100, 100, 100, 94], "900 K": [110, 110, 100, 100]}}, "undoped_seebeck_coefficient_microvolt_per_K": {"300 K": -26, "600 K": -33, "900 K": -32}, "undoped_seebeck_coefficient_with_scattering_by_density_of_states_microvolt_per_K": {"300 K": -31, "600 K": -46, "900 K": -49}, "undoped_seebeck_coefficient_by_axis_microvolt_per_K": {"a": {"300 K": -27, "600 K": -33, "900 K": -31}, "c": {"300 K": -21, "600 K": -34, "900 K": -37}}, "undoped_conductivity_over_relaxation_time_1e18_per_ohm_m_s": {"300 K": 310, "600 K": 310, "900 K": 320}, "undoped_conductivity_over_relaxation_time_by_axis_1e18_per_ohm_m_s": {"a": {"300 K": 420, "600 K": 420, "900 K": 420}, "c": {"300 K": 100, "600 K": 100, "900 K": 110}}, "undoped_carriers_of_each_sign_per_cm3": {"300 K": 3.3e+21, "600 K": 3.4e+21, "900 K": 3.7e+21}, "fermi_level_below_the_valence_band_top_eV": {"300 K": [0.73, 0.73, 0.73, 0.78], "600 K": [0.71, 0.71, 0.71, 0.74], "900 K": [0.66, 0.66, 0.67, 0.69]}, "conductivity_mass_in_electron_masses": {"300 K": [0.4, 0.4, 0.41, 0.62], "600 K": [0.43, 0.43, 0.44, 0.57], "900 K": [0.51, 0.51, 0.52, 0.63]}, "seebeck_mass_in_electron_masses": {"300 K": [null, null, null, null], "600 K": [null, null, null, null], "900 K": [null, null, null, null]}, "overlap_of_these_bands_eV": 0.97}, "ground_state": {"method": "r²SCAN", "program": "dft", "energy_above_hull_meV_per_atom": 5, "magnetic_order": "none"}, "notes_on_the_results": {"notes": ["Those differ slightly, which adds to the error of any difference between the runs, and can by itself fail a check.", "The undoped crystal's own electrons and holes change the coefficient by 10 μV/K or more up to 10²¹ per cm³ at 300 K, up to 10²¹ at 600 K and up to 10²¹ at 900 K, and the second set's often at heavier doping and lower temperature too. Those values, of which some even have their sign reversed, hang on the overlap, and on giving electrons and holes the same relaxation time. r²SCAN can close a real gap.", "The bands have an overlap of 0.97 eV, against an overlap of 1.14 eV without spin–orbit coupling. A narrow gap or an overlap can change much with the method, and these results with it. r²SCAN puts empty f bands too low and filled ones too high, so these results would be unreliable if the narrow f bands of Yb lay near a band edge, which this calculation doesn't tell.", "The sums count the calculated bands' states within 1.2 eV of the band edges, with BoltzTraP2's limit on the Fermi function's argument (fd._FD_XMAX) set to 60. For the second set, our script finds the mean squared velocity at each energy in bins of 0.005 meV, on up to eight randomly shifted k-meshes.", "BoltzTraP2 interpolated the bands from 1,563 k-points that symmetry leaves distinct, and misses further points in and around the overlap by about 7 meV. The crystal's lattice planes lie up to 12.9 Å apart, so each k-point near a band edge was put on a line of 12 across the zone, at right angles to those planes. As a check, the sums were repeated with lines of half as many, and with a Fourier series that is smoother from one line to the next, and on a coarser mesh of the interpolated bands, each time with other random shifts. That changes the given tables of Seebeck coefficients and conductivities by 3% or less, with a coefficient's size taken as at least 86 μV/K and at most 500.", "If the real crystal has a gap, even HSE06 may leave it too narrow or closed, since the structure was relaxed without one, which can move the bonds that set it.", "The undoped values hang on the overlap, and the coefficient above all on the assumption that electrons and holes have the same relaxation time.", "No doping that was calculated gives the coefficient the carriers' own sign, so they have no power factor.", "The remaining notes are on the crystal's structure and ground state.", "Spin–orbit coupling takes the ground state's density of states at the Fermi level from 0.29 to 0.43 per eV per atom."]}, "run_times": {"this_property": ["r²SCAN+SOC single point with band energies, 6 runs (12 atoms, 256 k-points): from 15 s (bands at 30 k-points) to 63 s (bands at 178 k-points) on 16 vCPUs (AMD EPYC), summing to 4.4 min.", "r²SCAN+SOC single point with band energies, 5 runs (12 atoms, 256 k-points): from 11 min (bands at 174 k-points) to 14 min (bands at 175 k-points) on 16 vCPUs (Intel Xeon), summing to 59 min.", "BoltzTraP2, band interpolation and Boltzmann transport, 4 runs (12 atoms, 21 bands): from 74 s to 2.1 min (both of those: 1,563 irreducible k-points) on 4 vCPUs (Intel Xeon), summing to 7.0 min.", "Together these used 17 vCPU-hours."]}}